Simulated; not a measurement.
{"formula": "Zr2CoP", "space_group": "P2_1/m", "property": "orbital make-up of the electronic states", "method": {"name": "r²SCAN, with Löwdin's projections of the states", "program": "our DFT code", "known_error": "In our tests on 61 crystals, our DFT code and VASP agreed within 0.05 eV on a centre and 1 point on a share nine times in ten, but another choice of orbitals often changes a share by 10 to 60% of itself, and typically moves a centre by 0.1 eV, or by 0.3 for an early metal's d and 0.7 for a metal's p."}, "notes": ["Our DFT code projects the states on free atoms' orbitals, made orthogonal by Löwdin's method, and our own script averages over energy, so counts and shares are approximate.", "A shell's centre is the mean energy of the middle 80% of its filled states, over all its element's atoms, and its marks are the means around their 10% and 90% points. Its count includes its share of the bonds, so a formally empty shell has one too.", "Energies are from the Fermi level, and states are counted down to −12 eV, or −17 for Zr 4d and P 3p. A shell may have gaps between its marks, so its centre is a mean and needn't be a level. Weight in a distant band can pull a mark far out, and the centre too.", "Densities of states are of both spins, and are converged to about 5%, except beside narrow peaks and in dips. Those at the Fermi level are averaged over about 0.1 eV, so beside a steep edge they take in its tail.", "The rest of the states lies in shells that aren't named, such as most elements' outer s, or in no orbital, as between the atoms. Most metals' empty p shells aren't projected on, so their neighbours' counts and shares take in part of that weight.", "The remaining notes are on the crystal's structure and ground state.", "r²SCAN puts the magnetic metals Cr, Fe and Co too low in energy beside many of their compounds, so one that has been made can seem unstable, most of all where that element is among its competing phases."], "caution": "The crystal's structure or ground state is in some doubt; see the notes after the results.", "structure": {"cell": {"a": 5.245, "b": 3.633, "c": 7.455, "beta": 109.99}, "sites": [["Zr", "2e", 0.2051, 0.25, 0.4199], ["Zr", "2e", 0.7247, 0.25, 0.936], ["Co", "2e", 0.1414, 0.25, 0.7888], ["P", "2e", 0.6408, 0.25, 0.2887]], "relaxed_in": "r²SCAN", "starting_structure": "a calculated one from the Materials Project"}, "values": {"filled_shells": {"Zr 4d": {"electrons_per_atom": 3.1, "centre_eV": -2.1, "lower_mark_eV": -5.7, "upper_mark_eV": -0.3}, "Co 3d": {"electrons_per_atom": 7.9, "centre_eV": -1.91, "lower_mark_eV": -3.5, "upper_mark_eV": -0.7}, "P 3p": {"electrons_per_atom": 3.8, "centre_eV": -4.23, "lower_mark_eV": -5.8, "upper_mark_eV": -1.3}}, "states_at_the_fermi_level_per_eV_per_atom": 0.67, "mean_states_per_eV_per_atom_in_ranges_from_the_fermi_level": {"−1.5 to 0 eV": 1.04, "−0.3 to 0 eV": 0.82, "0 to 0.3 eV": 0.58, "0 to 1.5 eV": 0.59}, "shares_at_the_fermi_level_percent": {"Zr 4d": 55, "Co 3d": 28, "P 3p": 6, "the rest": 11}, "states_at_the_fermi_level_per_eV_per_atom_of_its_element": {"Zr 4d": 0.74, "Co 3d": 0.74, "P 3p": 0.15}}, "ground_state": {"method": "r²SCAN", "program": "our DFT code", "energy_above_hull_meV_per_atom": 12, "magnetic_order": "antiferromagnetic"}, "notes_on_the_results": {"notes": ["Within 1.5 eV of the Fermi level the density of states, per eV and atom and averaged over about 0.1 eV, is highest (1.44) at −1.45 eV. It stays above half of that from −2.83 to −0.08 eV. Within 1.5 eV of the Fermi level it is lowest (0.45) at +1.15 eV.", "The remaining notes are on the crystal's structure and ground state.", "DFT often gives a metal weak moments that the real one lacks, so this one's may not be real."]}, "run_times": {"this_property": ["Our DFT code, r²SCAN single point with density of states (16 atoms, 180 k-points, 1,210-point k-mesh for the density of states, spin-polarised): 2.6 min on 16 vCPUs (Intel Xeon)."]}}